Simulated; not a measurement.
{"formula": "Ca4(CN2)N2", "space_group": "Pnma", "property": "point defect", "of": {"defect": "O on N's site", "site": ["N", "4c", 0.5003, 0.25, 0.6167]}, "method": {"name": "r²SCAN supercell at one k-point, searched from several starting structures in PBEsol, corrected for its size, and set against HSE06's band edges", "program": "VASP 6.6.1, with our DFT code for the band edges and the permittivity, and pydefect 0.10.1 for the correction"}, "notes": ["The remaining notes are on the crystal's structure and ground state.", "The gap in r²SCAN is typically 20 to 30% too narrow, by our tests."], "caution": "Some of these results are doubtful; see the notes after them.", "structure": {"cell": {"a": 11.414, "b": 3.555, "c": 13.841}, "sites": [["Ca", "4c", 0.1133, 0.25, 0.1718], ["Ca", "4c", 0.1403, 0.25, 0.7605], ["Ca", "4c", 0.3764, 0.25, 0.8845], ["Ca", "4c", 0.3797, 0.25, 0.46], ["C", "4c", 0.3603, 0.25, 0.0873], ["N", "4c", 0.2332, 0.25, 0.3154], ["N", "4c", 0.2672, 0.25, 0.0423], ["N", "4c", 0.4543, 0.25, 0.1318], ["N", "4c", 0.5003, 0.25, 0.6167]], "relaxed_in": "r²SCAN", "starting_structure": "a calculated one from the Materials Project"}, "values": {"host_band_gap_eV": 2.79, "stable_charges": null, "transition_levels": [{"charges": "+1/0", "above_valence_band_eV": null, "below_conduction_band_eV": null}], "formation_energy_with_fermi_level_at_valence_band_top_eV": {"+1": -1.37, "0": null}, "formation_energy_with_fermi_level_in_mid_gap_eV": 0.02, "growth_for_these_energies": {"favours_the_defect": "most", "chemical_potentials_from_elements_at_0_K_eV": {"O": -5.93, "N": -1.73}, "in_equilibrium_with": ["solid CaCN₂ from the Materials Project", "solid Ca₂C₃ from our own calculations", "solid CaO from the Materials Project"]}}, "ground_state": {"method": "r²SCAN", "program": "our DFT code", "energy_above_hull_meV_per_atom": 0, "magnetic_order": "none"}, "notes_on_the_results": {"notes": ["Charges from +1 to −1 were calculated, in a supercell of 108 atoms whose images lie 10.7 Å apart. There, at one mean-value k-point, away from Γ, VASP relaxed 13 defect structures with PBEsol, and then, with r²SCAN, the best at each charge that the defect held. A relaxation stops, often at its first step in the second functional, once it is predicted to gain under 4 meV more in the first or 8 meV in the second, and that gain is counted. One that runs out of steps may have up to 50 meV left. The size correction (after Kumagai and Oba) uses a static permittivity of 14.1 to 16.0 by axis. Of three sites it is on the one that is lowest at a charge of +1, by 3.34 and 3.38 eV in PBEsol. Its other charges were started only there, and on another site its levels may differ. Of the four sites that N has, only three were calculated.", "Aligned by the mean electrostatic potential, HSE06's valence-band top lies 0.48 eV below r²SCAN's, and its conduction-band bottom 0.16 eV above r²SCAN's, whose gap is 2.14 eV with the supercell's settings. Unless it is said below, a deep level stays put while those edges move, so its depth changes by that edge's shift.", "The level (+1/0) isn't settled: at a charge of 0, the search for a trapped electron found only one that has at most a quarter of its orbital on any one atom, and whose depth this method can't give. Such a carrier can still be a small polaron that one atom shares with its neighbours. By r²SCAN or r²SCAN+rVV10, with the self-interaction taken out, most that we examined had over two thirds of their orbital on seven atoms.", "At a charge of +1, it has 6 Ca at 2.33 to 2.64 Å, where N had 6 Ca at 2.33 to 2.57 Å. At a charge of −1, it has 6 Ca at 2.33 to 2.55 Å, where N had 6 Ca at 2.33 to 2.57 Å.", "At a charge of −1 the extra electrons spread widely from each of the search's usual starting structures that settled in PBEsol, whose conduction band lies too low. So four distorted starting structures were relaxed again at a k-point where that band lies 0.36 eV higher. The lowest structure that kept those electrons localised was relaxed in r²SCAN at the usual k-point, and kept them there too.", "These further numbers aren't settled. At a charge of 0 the search for a trapped electron found one that is bound by 0.32 eV, but only 20% of it lies on its leading atom. The distortion that traps the electron costs 0.78 eV, so that its light would peak at 1.69 eV.", "At a charge of −1, but for the move of the conduction-band bottom to HSE06's, electrons are bound hardly more deeply than in the perfect crystal, if at all, and may lie on the host. So that charge isn't counted. Whether a charge more negative than 0 is stable isn't known, since that turns on an energy that this method can't give.", "These numbers aren't settled, and are only for information. The charges that came out stable are +1 and −1. With the Fermi level at the valence-band top, the formation energy came out at 1.38 eV or less at a charge of 0 and 3.33 eV at −1. A bound isn't a run's energy, but that of the next charge with a weakly bound carrier added. Counted from the valence-band top, the runs put the level (+1/−1) at 2.35 eV.", "N₂ and O₂ are taken as no richer than at 1000 K and 1 bar, and all else is at 0 K. With the Fermi level less than 1.37 eV above the valence-band top its energy is below zero, so it would form until it had pushed the Fermi level back.", "Only the nearest neighbours are listed, so longer bonds may be left out. HSE06 often makes so wide a gap too narrow, by a few tenths of an eV or, in the widest, by over 2 eV, so levels may lie further from one edge or both than is given, and one just inside the true gap may be missed. The edges' error also passes into the formation energies of charged states, and of those with a shallow or localised carrier."], "on_the_method": {"known_error": "Twenty donors' levels were 0.15 eV from measured ones on average, but the seven deeper than 0.1 eV were 0.4 off and the worst 1.4; formation energies were 0.5 eV off for Schottky and Frenkel pairs, nearly all in halides, and a like calculation of neutral oxygen vacancies was 0.8 eV off."}}, "run_times": {"this_property": ["Our DFT code, r²SCAN single point (36 atoms, 20 k-points): 26 s on 4 vCPUs (Intel Xeon Platinum 8259CL).", "Our DFT code, HSE06 single point with band energies (36 atoms, 24 k-points, bands at 1 k-point): 2.7 min on 32 vCPUs (Intel Xeon).", "Our DFT code, r²SCAN single point with band energies (36 atoms, 48 k-points, bands at 4 k-points): 22 s on 4 vCPUs (AMD EPYC 9R45).", "Our DFT code, r²SCAN DFPT Γ-point phonons, permittivity and Born charges with their ground state (36 atoms, 28 k-points, further k-points of its own for the field's response): 89 s on 16 vCPUs (AMD EPYC).", "pydefect, finite-size charge corrections, 16 runs: 2 to 7 s each on 4 vCPUs, summing to 43 s.", "Its runs, timed or not, include those on the perfect crystal, and any on an element, but not those behind its hull of competing phases."]}}